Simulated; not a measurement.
{"formula": "CuZrSnS4", "space_group": "Imma", "property": "optical response and colour of a metal", "method": {"name": "r²SCAN", "program": "dft", "known_error": "In our tests on 21 metals, its reflectance near 633 nm missed the measured one by 4 percentage points in the median, but by 19 to 28 in copper, TiN and AuAl₂, and in an earlier test by 38 in VN."}, "notes": ["The spectrum is that of independent particles, without local fields or spin–orbit coupling. The free electrons' damping isn't calculated, but taken as 0.1 eV. The transitions between bands are smeared by 0.1 eV, and their lifetimes, which would smooth peaks and dips, are left out.", "A reflectance is a flat surface's at normal incidence, and the colour is that of its mirror reflection in daylight. They and ε are means over polarisations. The film is free-standing and has that mean ε, and the sunlight is AM1.5G. The sphere is far smaller than the wavelength, and a value for a range is a mean over photon energy. The dip is the lowest clear local minimum from 390 to 750 nm, and its place is only rough.", "The lowest plasmon is taken as the first energy at which ε₁ rises through zero with an ε₂ under 2, or under 5 if that zero is sharp. The strongest peak of energy loss can lie far higher."], "structure": {"cell": {"a": 7.375, "b": 7.463, "c": 10.745}, "sites": [["Cu", "4e", 0, 0.25, 0.6254], ["Zr", "4c", 0.25, 0.25, 0.25], ["Sn", "4a", 0, 0, 0], ["S", "8h", 0, 0.0061, 0.2482], ["S", "8i", 0.243, 0.25, 0.4882]], "relaxed_in": "r²SCAN", "starting_structure": "a calculated one from the Alexandria database"}, "values": {"unscreened_plasma_energy_of_free_electrons_eV": 2.41, "least_unscreened_plasma_energy_over_polarisations_eV": 1.84, "polarisation_of_plasmon_and_onset": "along c", "lowest_plasmon_eV": 0.83, "interband_onset_eV": null, "width_of_clear_window_above_plasmon_eV": 0.03, "reflectance_percent": {"450 nm": 31, "550 nm": 31, "633 nm": 30, "650 nm": 31}, "permittivity_at_633_nm": {"ε1": 5.9, "ε2": 6.7}, "dip_in_reflectance": {"wavelength_nm": 490, "reflectance_percent": 27}, "interband_ε2": {"0.5 eV": 3.4, "0.75 eV": 1.0, "1 eV": 2.0, "1.25 eV": 5.2, "1.5 eV": 10, "2 eV": 6.6, "3 eV": 6.7, "5 eV": 8.8}, "colour_CIELAB": {"L*": 62, "a*": 1, "b*": 0, "C*": 1}, "sunlight_absorbed_by_an_opaque_piece_percent": 67, "daylight_through_a_10_nm_film_percent": 49, "width_of_hyperbolic_range_eV": 0.06, "absorption_of_a_small_sphere_in_water_um2_per_um3": {"400 to 700 nm": 14, "700 to 1350 nm": 4.5}, "mean_interband_ε2_from_800_to_2500_nm": 4.0}, "ground_state": {"method": "r²SCAN", "program": "dft", "energy_above_hull_meV_per_atom": 51, "magnetic_order": "none"}, "notes_on_the_results": {"notes": ["The free electrons' plasma energy is 2.41 eV (1.8 along a, 2.2 along b and 3.1 along c). The plasmon is given for light polarised along c, where the crystal conducts best. With the transitions between bands, the lowest plasmon lies at 0.83 eV, where that polarisation's ε₁ rises through zero and ε₂, with the free electrons' part, is 2.4. With such a loss a zero counts only if its width is under a fifth of its energy, and this one's width is 0.12 eV, which depends on the assumed damping. By axis, the lowest plasmons are: 0.65 eV along a, none under 8 eV (a zero at 0.69 eV is too damped) along b and 0.83 eV along c.", "Up to 8 eV, the mean ε₂ of the transitions between bands has local peaks of 11 at 1.6 eV, 8.3 at 2.8 eV, 9.6 at 5.2 eV and 9.6 at 6.6 eV. For light polarised along c, the ε₂ of the transitions between bands is already over 1 at 0.3 eV, the lowest energy that is looked at, so no onset is given. But it falls under 1 higher up. Counting only energies below 5 eV, it stays there longest from 0.60 eV, and that stretch ends at 0.86 eV. It stays under 1 from the plasmon up to 0.86 eV, which is a clear window of 0.03 eV, less than the transitions are smeared by.", "At 633 nm, depending on the polarisation, it reflects 33% along a, 29% along b and 28% along c, a contrast of 5 points.", "Between 0.5 and 5 eV, a small sphere of it in water absorbs with its most prominent peak at 0.76 eV, where its cross-section for each volume is 12 μm² per μm³ and ε is −3.2 + 2.7i for the polarisation that absorbs most. By 5 eV that cross-section has risen further, to 30. The sphere's plasmon needs ε₁ near −3.5 and a small ε₂.", "From 0.71 eV to 0.77 eV the crystal is hyperbolic: ε₁ is negative for one polarisation and positive for another, and in both larger in size than ε₂. The loss matters least at 0.73 eV, where ε is 3.1 + 1.8i along a, 1.6 + 2.9i along b and −4.8 + 3.0i along c. Its lower end is set by the positive ε₁, and just beyond it ε is 2.0 + 2.0i along a. Its upper end is set by the negative ε₁, and just beyond it ε is −2.2 + 2.6i along c."]}, "run_times": {"this_property": ["r²SCAN single point with independent-particle optics (14 atoms, 200 k-points, 100-point k-mesh for the optics, 165 bands, k·p interpolation between the k-points): 2.3 min on 4 vCPUs (AMD EPYC)."]}}